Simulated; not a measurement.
{"formula": "Sn2OF5", "space_group": "C2/m", "property": "Bader charges", "method": {"name": "r²SCAN, with Bader's analysis of the density", "program": "our DFT code", "known_error": "In our tests on over 100 crystals, our DFT code's and VASP's mean charges of an element differed by 0.01 e in the median, and by about 0.3 e at most, in perchlorates, where our DFT code's match a calculation with all the electrons."}, "notes": ["Sites are numbered by element in the order of the structure's list, and are given only where an element's atoms differ by 0.05 e or more.", "A Bader charge is not an oxidation state: in a salt it's usually smaller, and in an alloy it also counts how the atoms share the space.", "Our own script averages the atoms' charges, and gives any maximum of the density on a bond between two like atoms of a non-metal or metalloid to those atoms.", "The values leave out spin–orbit coupling.", "The remaining notes are on the crystal's structure and ground state.", "The gap of a halide in r²SCAN is typically 25 to 35% too narrow, by our tests."], "structure": {"cell": {"a": 9.185, "b": 6.685, "c": 8.33, "beta": 116.46}, "sites": [["Sn", "2a", 0, 0, 0], ["Sn", "2c", 0, 0, 0.5], ["Sn", "4i", 0.4718, 0, 0.1759], ["O", "4g", 0, 0.3053, 0], ["F", "4i", 0.1038, 0, 0.2609], ["F", "4i", 0.2225, 0, -0.0014], ["F", "4i", 0.2994, 0, 0.6473], ["F", "8j", 0.087, 0.2908, 0.7001]], "relaxed_in": "r²SCAN", "starting_structure": "a measured one from the Crystallography Open Database"}, "values": {"mean_charges_e": {"Sn": 2.52, "O": -1.28, "F": -0.75}, "charges_of_unlike_sites_e": {"Sn1": 2.78, "Sn2": 1.8, "Sn3": 2.76}, "mean_basin_volumes_Å3": {"Sn": 11.9, "O": 14.0, "F": 15.2}}, "ground_state": {"method": "r²SCAN", "program": "our DFT code", "energy_above_hull_meV_per_atom": 0, "magnetic_order": "none"}, "run_times": {"this_property": ["Our DFT code, r²SCAN single point with Bader charges (16 atoms, 180 k-points): 7 s on 16 vCPUs (AMD EPYC)."]}}